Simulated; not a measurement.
{"formula": "RbLa2AuS4", "space_group": "Cmcm", "property": "Bader charges", "method": {"name": "r²SCAN+rVV10, with Bader's analysis of the density", "program": "our DFT code", "known_error": "In our tests on over 100 crystals, our DFT code's and VASP's mean charges of an element differed by 0.01 e in the median, and by about 0.3 e at most, in perchlorates, where our DFT code's match a calculation with all the electrons."}, "notes": ["Sites are numbered by element in the order of the structure's list, and are given only where an element's atoms differ by 0.05 e or more.", "A Bader charge is not an oxidation state: in a salt it's usually smaller, and in an alloy it also counts how the atoms share the space.", "Our own script averages the atoms' charges, and gives any maximum of the density on a bond between two like atoms of a non-metal or metalloid to those atoms.", "The values leave out spin–orbit coupling.", "The remaining notes are on the crystal's structure and ground state.", "The gap in r²SCAN+rVV10 is typically 20 to 30% too narrow, by our tests."], "structure": {"cell": {"a": 4.211, "b": 14.192, "c": 14.394}, "sites": [["Rb", "4c", 0, 0.114, 0.25], ["La", "8f", 0, 0.3672, 0.0641], ["Au", "4c", 0, 0.8434, 0.25], ["S", "4a", 0, 0, 0], ["S", "4c", 0, 0.4399, 0.25], ["S", "8f", 0, 0.2631, 0.6081]], "relaxed_in": "r²SCAN+rVV10", "starting_structure": "a calculated one from the Alexandria database"}, "values": {"mean_charges_e": {"Rb": 0.82, "La": 1.9, "Au": -0.02, "S": -1.15}, "charges_of_unlike_sites_e": {"S1": -1.35, "S2": -0.93, "S3": -1.16}, "mean_basin_volumes_Å3": {"Rb": 26.7, "La": 21.1, "Au": 23.5, "S": 30.7}}, "ground_state": {"method": "r²SCAN+rVV10", "program": "our DFT code", "energy_above_hull_meV_per_atom": 46, "magnetic_order": "none"}, "run_times": {"this_property": ["Our DFT code, r²SCAN+rVV10 single point with Bader charges (16 atoms, 96 k-points): 12 s on 16 vCPUs (Intel Xeon)."]}}